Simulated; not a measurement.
{"formula": "NaCa2LaS4", "space_group": "P2/m", "property": "Bader charges", "method": {"name": "r²SCAN, with Bader's analysis of the density", "program": "our DFT code", "known_error": "In our tests on over 100 crystals, our DFT code's and VASP's mean charges of an element differed by 0.01 e in the median, and by about 0.3 e at most, in perchlorates, where our DFT code's match a calculation with all the electrons."}, "notes": ["A Bader charge is not an oxidation state: in a salt it's usually smaller, and in an alloy it also counts how the atoms share the space.", "Our own script averages the atoms' charges, and gives any maximum of the density on a bond between two like atoms of a non-metal or metalloid to those atoms.", "The remaining notes are on the crystal's structure and ground state.", "The gap in r²SCAN is typically 20 to 30% too narrow, by our tests."], "structure": {"cell": {"a": 6.992, "b": 4.12, "c": 7.067, "beta": 108.66}, "sites": [["Na", "1a", 0, 0, 0], ["Ca", "1f", 0, 0.5, 0.5], ["Ca", "1g", 0.5, 0, 0.5], ["La", "1e", 0.5, 0.5, 0], ["S", "2m", 0.25, 0, 0.7461], ["S", "2n", 0.2595, 0.5, 0.2599]], "relaxed_in": "r²SCAN", "starting_structure": "a calculated one from the Alexandria database"}, "values": {"mean_charges_e": {"Na": 0.86, "Ca": 1.52, "La": 1.92, "S": -1.46}, "mean_basin_volumes_Å3": {"Na": 9.3, "Ca": 13.5, "La": 21.1, "S": 33.9}}, "ground_state": {"method": "r²SCAN", "program": "our DFT code", "energy_above_hull_meV_per_atom": 23, "magnetic_order": "none"}, "run_times": {"this_property": ["Our DFT code, r²SCAN single point with Bader charges (8 atoms, 224 k-points): 25 s on 4 vCPUs (Intel Xeon)."]}}